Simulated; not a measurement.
{"material": "amorphous SiO₂/largely crystalline HfO₂ with an oxide layer of 75% Be and 25% Mg", "family": "dipole layers between amorphous silica and largely crystalline hafnia", "design": {"dopant": "Be", "codopant": "Mg", "share": 25}, "added_cations_1e14_per_cm2": {"Be": 5.44, "Mg": 1.81}, "method": "Learned potentials made this structure. NEP89 quenched the two films, and PET-MAD relaxed them, and then, with every mass set to 25 u, melted the middle of the stack at 5000 K, held it at 3200 K for 4.5 ps, cooled it to 1400 K in 9 ps and then to 100 K, and relaxed it. r²SCAN at 500 eV (PAW, Γ point, dipole correction) then relaxed it for up to 12 steps, towards 0.12 eV/Å. Atoms tagged 0 stayed where the potentials put them, and those tagged 2 moved as one body. The undoped stacks' and crystalline oxides' values were calculated beforehand in the DFT code, with the same PAW files. A threshold shift is the vacuum step of a blank, which is the same stack with a layer of HfO₂, less this stack's.", "check_against_measurements": "This method missed its check: for six elements, differences between mean shifts were 0.32 V off, where 0.25 was allowed and predicting no change gives 0.44. That supports a large change's direction, and not its size. The other quantities are unchecked. No measured shift was compared for Be.", "limits": "There is no silicon channel, gate metal or fixed charge, and the layer was put at the interface by hand. The potentials have no explicit long-range electrostatics. PET-MAD's energies favour large dipoles more than r²SCAN's do, so it probably exaggerates differences between layers. The slab's free faces can set its gap. The melt's height is fixed by an assumed volume for each oxide, which the added thickness mostly repeats.", "note": "This is one small glass. Its step scatters from glass to glass by 0.6 to 1.2 V, depending on the layer, so only the mean of many is a prediction. A state's shares are as the DFT code divides it among the atoms, and another division would give other shares.", "zero_of_the_shifts": "The blank only adds HfO₂ to HfO₂, which should shift nothing, yet its vacuum step lies 0.26 ± 0.05 V from that of the stack with no layer, for an unknown cause. So the zero of these shifts is unsure by about that much, and those from the blank were mostly more negative than the measured ones.", "threshold_shift_of_all_cells_V": {"mean": 0.016, "standard_error": 0.08, "cells": 127, "mean_from_the_stack_with_no_layer": 0.277}, "r2SCAN": {"vacuum_step_hafnia_less_silica_eV": -1.252, "slab_gap_eV": 3.876, "highest_filled_state_shares": {"O": 0.94, "Si": 0.03, "Hf": 0.0, "Be": 0.02, "Mg": 0.0}, "lowest_empty_state_shares": {"O": 0.45, "Si": 0.0, "Hf": 0.54, "Be": 0.0, "Mg": 0.0}, "threshold_shift_V": 0.798, "largest_force_left_eV_per_angstrom": 0.11, "dopants": {"Be": {"effective_coordination_number": 3.06, "oxygen_bond_angstrom": 1.585, "share_of_its_oxygens_on_Si": 0.71, "share_of_its_oxygens_on_Hf": 0.41}, "Mg": {"effective_coordination_number": 4.35, "oxygen_bond_angstrom": 2.074, "share_of_its_oxygens_on_Si": 0.89, "share_of_its_oxygens_on_Hf": 0.33}}, "Si_O_Si_bridges": 39, "oxygens_on_one_Si": 18, "O_O_bonds": 0}, "structure_from_the_learned_potentials": {"cell_angstrom": [10.5, 10.5, 28.0], "elements": "O O Si Si Si O O O Si O O Si O O Si O Si O Si Si O O O O O Si O Si O O O O Si O Si Si O O Si O O O O Si O O O O O O Si O O Si O O O O O O Si O Si O Si Si O O O Si Si O O O O O O O Hf O O Hf O Hf O Hf Hf O Hf O Hf Hf O O Hf O O O Hf O O O O O O Hf O O Hf O O Hf O O Hf O Hf O Hf O Hf Hf Hf O Hf O Hf O O O Hf O O O O O O O O O Hf O O Hf O O O Be O Mg Be Be O O O Mg Be Be Be O", "tags": "1110001110011001101110100001111000000010001001111010111100111110101110002211112111212211122112112221222112211121111121111221221112121211221111121111111111111111", "positions_angstrom": [[3.87, 8.902, 10.415], [9.325, 0.485, 10.927], [1.202, 6.462, 11.232], [5.177, 0.056, 6.983], [10.236, 8.836, 7.369], [8.065, 0.122, 8.682], [2.387, 4.642, 15.491], [1.675, 0.068, 10.497], [6.778, 1.055, 12.572], [1.141, 4.42, 7.762], [4.697, 5.555, 5.802], [1.449, 3.328, 11.918], [6.554, 0.302, 11.121], [2.021, 5.082, 5.398], [1.091, 3.98, 6.196], [2.516, 7.192, 11.948], [2.792, 3.193, 14.815], [6.965, 6.523, 6.946], [8.962, 9.873, 9.823], [4.809, 5.159, 9.508], [1.339, 6.432, 9.598], [5.476, 10.496, 8.546], [8.094, 6.688, 9.386], [4.266, 1.364, 6.584], [8.49, 2.088, 6.953], [3.159, 6.142, 5.928], [2.283, 10.496, 5.612], [5.455, 0.776, 9.976], [1.265, 4.89, 11.69], [0.028, 2.048, 9.435], [4.786, 6.739, 9.722], [9.384, 10.019, 6.573], [2.674, 8.983, 6.126], [4.204, 9.258, 6.703], [2.622, 1.268, 6.596], [8.585, 3.684, 6.609], [8.774, 4.814, 7.79], [2.877, 6.382, 7.515], [1.554, 1.425, 9.628], [6.706, 0.15, 6.376], [2.934, 7.616, 5.244], [1.292, 8.655, 6.958], [10.36, 5.848, 13.941], [8.154, 0.487, 7.104], [1.854, 2.555, 6.018], [8.188, 8.704, 10.617], [3.262, 4.663, 9.41], [4.069, 0.859, 10.789], [5.824, 4.613, 10.708], [9.471, 7.399, 7.176], [6.587, 3.196, 10.797], [7.084, 4.106, 6.018], [6.538, 8.09, 14.309], [9.536, 2.07, 10.74], [5.903, 2.298, 9.64], [5.518, 7.465, 11.92], [10.009, 3.853, 5.763], [5.543, 4.683, 8.166], [5.903, 0.353, 13.707], [10.265, 7.122, 11.396], [8.797, 5.516, 13.813], [6.182, 2.631, 12.314], [3.098, 10.073, 11.176], [2.164, 1.002, 8.156], [6.395, 6.925, 13.11], [2.068, 5.464, 8.578], [10.397, 2.65, 12.069], [2.117, 2.606, 10.639], [4.405, 3.001, 15.124], [8.352, 6.4, 7.808], [6.032, 5.204, 6.692], [10.206, 9.215, 8.949], [9.307, 3.271, 21.111], [1.801, 10.132, 20.492], [10.248, 6.067, 16.92], [7.522, 3.536, 16.136], [5.567, 8.431, 16.644], [10.343, 8.564, 15.401], [3.244, 8.532, 20.941], [8.167, 5.912, 15.303], [7.34, 6.887, 20.232], [0.694, 6.644, 18.64], [9.886, 8.616, 22.756], [5.785, 3.738, 19.696], [1.832, 1.537, 22.417], [3.013, 1.496, 20.754], [6.244, 10.003, 15.434], [4.907, 5.649, 19.851], [3.306, 5.001, 17.239], [4.061, 3.314, 20.907], [8.618, 1.353, 20.907], [0.6, 10.346, 18.639], [2.182, 4.976, 18.861], [6.742, 4.688, 21.652], [5.839, 0.003, 19.892], [1.687, 1.694, 18.999], [9.698, 6.966, 20.87], [7.144, 7.679, 22.682], [5.869, 6.552, 21.731], [3.713, 8.192, 18.78], [9.812, 10.107, 20.616], [1.436, 3.488, 20.618], [1.913, 8.584, 22.571], [4.409, 1.086, 18.861], [2.276, 3.054, 13.29], [0.558, 6.858, 22.331], [1.655, 6.748, 20.632], [9.447, 1.498, 19.044], [5.794, 7.515, 18.687], [8.406, 3.969, 13.542], [1.824, 4.963, 22.64], [4.411, 1.643, 16.897], [10.401, 0.535, 16.723], [6.722, 1.922, 20.167], [8.568, 4.94, 17.254], [4.719, 6.269, 16.978], [8.651, 5.176, 20.872], [6.349, 1.259, 16.614], [0.215, 3.074, 19.004], [9.913, 2.099, 14.886], [3.334, 8.607, 16.733], [2.955, 5.108, 20.932], [0.444, 3.32, 22.312], [2.083, 6.895, 17.091], [8.314, 8.475, 21.277], [9.828, 1.355, 22.599], [8.562, 1.819, 16.391], [9.962, 5.048, 19.21], [9.891, 3.282, 17.211], [7.311, 10.269, 21.275], [0.805, 6.939, 15.327], [9.848, 5.146, 22.652], [0.019, 8.459, 18.618], [5.328, 8.324, 20.494], [6.795, 9.285, 18.709], [4.232, 10.383, 15.956], [3.874, 6.699, 21.992], [4.239, 10.456, 21.179], [2.59, 7.9, 14.755], [7.257, 6.505, 17.574], [6.318, 6.689, 15.797], [2.105, 9.856, 17.487], [4.614, 3.565, 17.932], [0.62, 10.205, 22.205], [8.225, 10.312, 15.789], [8.212, 3.015, 10.601], [7.589, 4.308, 19.055], [0.648, 1.574, 15.727], [7.912, 6.435, 12.73], [6.458, 7.743, 10.143], [2.662, 8.314, 13.208], [9.685, 9.8, 15.883], [5.785, 5.67, 14.048], [2.86, 9.725, 12.723], [2.138, 2.049, 15.809], [6.356, 3.679, 14.228], [9.018, 7.343, 10.57], [4.052, 7.51, 10.982], [9.214, 2.544, 13.502], [8.236, 1.377, 13.112]]}, "structure_after_r2SCAN": {"cell_angstrom": [10.5, 10.5, 28.0], "elements": "O O Si Si Si O O O Si O O Si O O Si O Si O Si Si O O O O O Si O Si O O O O Si O Si Si O O Si O O O O Si O O O O O O Si O O Si O O O O O O Si O Si O Si Si O O O Si Si O O O O O O O Hf O O Hf O Hf O Hf Hf O Hf O Hf Hf O O Hf O O O Hf O O O O O O Hf O O Hf O O Hf O O Hf O Hf O Hf O Hf Hf Hf O Hf O Hf O O O Hf O O O O O O O O O Hf O O Hf O O O Be O Mg Be Be O O O Mg Be Be Be O", "tags": "1110001110011001101110100001111000000010001001111010111100111110101110002211112111212211122112112221222112211121111121111221221112121211221111121111111111111111", "positions_angstrom": [[3.473, 8.868, 10.16], [9.21, 0.506, 10.938], [1.105, 6.473, 11.15], [5.177, 0.056, 6.983], [10.236, 8.836, 7.369], [8.065, 0.122, 8.682], [2.051, 4.577, 15.243], [1.471, 0.155, 10.501], [6.522, 1.062, 12.566], [1.141, 4.42, 7.762], [4.697, 5.555, 5.802], [1.257, 3.343, 11.755], [6.464, 0.367, 11.078], [2.021, 5.082, 5.398], [1.091, 3.98, 6.196], [2.444, 7.128, 11.852], [2.534, 3.142, 14.61], [6.965, 6.523, 6.946], [8.948, 9.859, 9.818], [4.789, 5.219, 9.468], [1.249, 6.431, 9.524], [5.476, 10.496, 8.546], [8.054, 6.692, 9.373], [4.266, 1.364, 6.584], [8.49, 2.088, 6.953], [3.159, 6.142, 5.928], [2.283, 10.496, 5.612], [5.322, 0.79, 9.953], [1.108, 4.905, 11.604], [-0.129, 1.985, 9.261], [4.771, 6.805, 9.575], [9.384, 10.019, 6.573], [2.674, 8.983, 6.126], [4.204, 9.258, 6.703], [2.622, 1.268, 6.596], [8.585, 3.684, 6.609], [8.774, 4.814, 7.79], [2.877, 6.382, 7.515], [1.419, 1.44, 9.538], [6.706, 0.15, 6.376], [2.934, 7.616, 5.244], [1.292, 8.655, 6.958], [10.096, 5.804, 13.705], [8.154, 0.487, 7.104], [1.854, 2.555, 6.018], [8.122, 8.723, 10.591], [3.249, 4.71, 9.446], [3.933, 0.78, 10.746], [5.77, 4.671, 10.687], [9.471, 7.399, 7.176], [6.423, 3.2, 10.719], [7.084, 4.106, 6.018], [6.295, 8.06, 14.138], [9.38, 2.059, 10.553], [5.656, 2.336, 9.596], [5.356, 7.658, 11.723], [10.009, 3.853, 5.763], [5.543, 4.683, 8.166], [5.572, 0.276, 13.558], [10.201, 7.185, 11.347], [8.532, 5.527, 13.555], [5.97, 2.625, 12.218], [2.887, 10.035, 11.069], [2.164, 1.002, 8.156], [6.176, 6.983, 12.885], [2.068, 5.464, 8.578], [10.19, 2.703, 11.865], [1.944, 2.685, 10.455], [4.14, 3.004, 14.906], [8.352, 6.4, 7.808], [6.032, 5.204, 6.692], [10.206, 9.215, 8.949], [8.901, 3.108, 20.842], [1.395, 9.969, 20.223], [9.909, 5.89, 16.655], [7.154, 3.48, 15.744], [5.154, 8.278, 16.394], [10.013, 8.446, 15.21], [2.838, 8.369, 20.672], [7.851, 5.855, 15.025], [6.932, 6.735, 19.962], [0.296, 6.492, 18.39], [9.479, 8.453, 22.487], [5.391, 3.564, 19.449], [1.426, 1.374, 22.148], [2.606, 1.333, 20.485], [5.886, 9.895, 15.286], [4.504, 5.496, 19.597], [2.938, 4.908, 17.009], [3.655, 3.151, 20.638], [8.212, 1.19, 20.638], [0.177, 10.227, 18.385], [1.778, 4.816, 18.603], [6.336, 4.525, 21.383], [5.432, -0.157, 19.64], [1.316, 1.549, 18.73], [9.292, 6.803, 20.601], [6.738, 7.516, 22.413], [5.463, 6.389, 21.462], [3.303, 8.07, 18.536], [9.406, 9.944, 20.347], [1.03, 3.325, 20.349], [1.506, 8.421, 22.302], [4.052, 0.982, 18.61], [2.064, 2.945, 13.089], [0.152, 6.695, 22.062], [1.249, 6.584, 20.363], [9.152, 1.338, 18.855], [5.411, 7.344, 18.426], [8.182, 3.998, 13.205], [1.418, 4.8, 22.371], [4.077, 1.576, 16.654], [10.045, 0.49, 16.387], [6.33, 1.767, 19.917], [8.188, 4.792, 16.974], [4.437, 6.067, 16.757], [8.245, 5.012, 20.603], [6.006, 1.2, 16.321], [-0.167, 2.93, 18.704], [9.875, 2.191, 14.55], [2.945, 8.548, 16.512], [2.549, 4.945, 20.663], [0.038, 3.157, 22.043], [1.739, 6.772, 16.888], [7.908, 8.312, 21.008], [9.421, 1.192, 22.33], [8.241, 1.735, 15.732], [9.552, 4.891, 18.936], [9.409, 3.085, 16.936], [6.905, 10.106, 21.006], [0.491, 6.842, 15.127], [9.442, 4.983, 22.383], [-0.358, 8.315, 18.351], [4.922, 8.161, 20.225], [6.372, 9.148, 18.419], [3.881, 10.29, 15.779], [3.467, 6.536, 21.723], [3.833, 10.293, 20.91], [2.292, 7.812, 14.586], [6.935, 6.41, 17.303], [5.977, 6.594, 15.552], [1.678, 9.766, 17.22], [4.211, 3.448, 17.709], [0.213, 10.042, 21.936], [7.887, 10.173, 15.541], [8.023, 2.946, 10.456], [7.164, 4.176, 18.764], [0.418, 1.526, 15.495], [7.7, 6.506, 12.47], [6.431, 7.798, 10.005], [2.488, 8.227, 13.068], [9.356, 9.698, 15.647], [5.517, 5.688, 13.715], [2.723, 9.639, 12.61], [1.926, 1.993, 15.637], [6.059, 3.702, 14.001], [8.898, 7.337, 10.616], [3.938, 7.581, 10.788], [9.068, 2.652, 13.27], [7.882, 1.469, 13.366]]}, "run_times": ["melt and quench of 2 cells with the learned potential PET-MAD, 64 runs (160 atoms): 1,995 to 9,053 s each on 4 vCPUs (AMD EPYC, Intel Xeon).", "r²SCAN relaxation, 128 runs (160 atoms): 138 to 1,126 s each on 16 vCPUs (AMD EPYC, Intel Xeon).", "HSE06 single point, 4 runs (160 atoms): 583 to 738 s each on 16 vCPUs (Intel Xeon)."]}